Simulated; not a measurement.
{"formula": "LaAg(SeO4)2", "space_group": "P-3m1", "property": "effective masses", "method": {"name": "r²SCAN without spin–orbit coupling or phonons, as the bare bands' conductivity masses, averaged over each edge's carriers at 300 K", "program": "The DFT code and BoltzTraP2 26.3.1", "known_error": "We have no test on bands as narrow as its holes', whose masses depend strongly on the functional, and whose real carriers often hop as small polarons, while in our tests the electrons' masses of 12 semiconductors were 8% off HSE06's."}, "notes": ["A carrier's mass is the harmonic mean over directions.", "The distance to the next band is the least at one k-point, among the states within 0.1 eV of the edge.", "Values are capped at 50 mₑ. A heavier mass is only rough, and the interpolation's noise can make it far too light.", "The remaining notes are on the crystal's structure and ground state.", "r²SCAN puts Cu's and Ag's filled d levels too high, so such a compound's gap is typically 0.8 to 1.5 eV too narrow, and can close."], "caution": "The crystal's structure or ground state is in some doubt; see the notes after the results.", "structure": {"cell": {"a": 5.761, "c": 6.978}, "sites": [["Ag", "1a", 0, 0, 0], ["La", "1b", 0, 0, 0.5], ["Se", "2d", "1/3", "2/3", 0.1852], ["O", "2d", "1/3", "2/3", 0.9552], ["O", "6i", 0.1791, 0.8209, 0.2741]], "relaxed_in": "r²SCAN", "starting_structure": "a calculated one from the Alexandria database"}, "values": {"electron_mass_mₑ": 0.56, "electron_masses_by_direction_mₑ": {"in the ab plane": 0.51, "along c": 0.7}, "electron_density_of_states_mass_mₑ": 0.55, "effective_density_of_conduction_states_at_300_K_per_cm3": 1e+19, "conduction_bottom_at": "Γ", "distance_to_the_next_conduction_band_eV": 1.31, "hole_mass_mₑ": 11, "hole_masses_by_direction_mₑ": {"in the ab plane": 7.6, "along c": "over 50"}, "hole_density_of_states_mass_mₑ": 28, "effective_density_of_valence_states_at_300_K_per_cm3": 3.8e+21, "valence_top_at": "Γ", "distance_to_the_next_valence_band_eV": 0.0}, "ground_state": {"method": "r²SCAN", "program": "dft", "energy_above_hull_meV_per_atom": 71, "magnetic_order": "none"}, "notes_on_the_results": {"notes": ["Holes, whose edge lies at Γ: 7.62 mₑ in the ab plane and 760 along c, with a harmonic mean of 11.4. Their density-of-states mass, with all bands and valleys, is 28.4 mₑ. Two bands meet at the edge, to within 5 meV.", "The remaining notes are on the crystal's structure and ground state.", "The crystal lies 71 meV per atom above another structure of this formula, one built by analogy with a form of NaPrSe₂O₈, in space group P-1."]}, "run_times": {"this_property": ["r²SCAN single point with band energies (12 atoms, 4×4×4 k-mesh, bands at 38 k-points): 12 s on 4 vCPUs (AMD EPYC).", "r²SCAN single point with band energies, 4 runs (12 atoms, 4×4×4 k-mesh): from 8 s (bands at 210 k-points) to 16 s (bands at 320 k-points) on 16 vCPUs (AMD EPYC), summing to 45 s.", "BoltzTraP2, band interpolation and Boltzmann transport (12 atoms, 3 bands, 398 irreducible k-points): 4 s on 4 vCPUs (AMD EPYC).", "Together these used 13 vCPU-minutes."]}}